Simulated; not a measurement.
{"formula": "Ag2S2O7", "space_group": "P-1", "property": "surface energy and band edges", "of": {"face": "(0 1 0)", "termination": "O, with O at 0.62 Å beneath it as cut"}, "method": {"name": "r²SCAN on a slab, with HSE06 for the band edges that are marked so", "program": "dft", "known_error": "In our tests on ten faces, ionisation energies were on average 0.4 eV off in HSE06 and 0.8 in r²SCAN, and up to 1.1 and 1.7 too low (MgO), and seven faces' affinities 0.3 and 0.4 eV off on average, and up to 0.9 and 1.2; the surface energy is untested."}, "notes": ["The band edges are the crystal's own, and leave out the face's states in the gap.", "The cut isn't flat, but goes round some atoms.", "The cut breaks 19.1 Ag–O (2.49 to 2.66 Å) bonds per nm², for the two new faces together.", "The slab is bare and stoichiometric. A learned potential (PET-OMat) chose its cut and starting positions, from which r²SCAN relaxed it, with its middle held. A reconstruction may have been missed.", "The remaining notes are on the crystal's structure and ground state.", "r²SCAN puts Cu's and Ag's filled d levels too high, so such a compound's gap is typically 0.8 to 1.5 eV too narrow, and can close."], "caution": "Some of these results are doubtful; see the notes after them.", "structure": {"cell": {"a": 6.783, "b": 6.818, "c": 6.924, "alpha": 87.13, "beta": 63.37, "gamma": 85.08}, "sites": [["Ag", "2i", 0.2022, 0.3806, 0.2889], ["Ag", "2i", 0.205, 0.8697, 0.9328], ["S", "2i", 0.2895, 0.3759, 0.777], ["S", "2i", 0.3012, 0.8766, 0.3793], ["O", "2i", 0.1431, 0.9025, 0.6031], ["O", "2i", 0.1612, 0.4405, 0.663], ["O", "2i", 0.1804, 0.2393, 0.9578], ["O", "2i", 0.2374, 0.7498, 0.2573], ["O", "2i", 0.3836, 0.5313, 0.8376], ["O", "2i", 0.3941, 0.0557, 0.2632], ["O", "2i", 0.4931, 0.2481, 0.5909]], "relaxed_in": "r²SCAN", "starting_structure": "a calculated one from the Materials Project", "slab": {"atoms": 66, "thickness_A": 20.4, "surface_cell": {"a": 6.78, "b": 6.92, "gamma": 116.6}}}, "values": {"surface_energy_J_per_m2": 0.28, "ionisation_energy_eV": 7.28, "electron_affinity_eV": 4.29, "ionisation_energy_hse06_eV": 8.28, "electron_affinity_hse06_eV": 3.85, "gap_at_face_eV": 2.65, "filled_surface_states_above_valence_top_eV": 0.34, "tensile_surface_stress_averaged_over_directions_N_per_m": 0.7, "outer_atoms_move_out_from_slab_middle_A": {"O": -0.31}}, "ground_state": {"method": "r²SCAN", "program": "dft", "energy_above_hull_meV_per_atom": 0, "magnetic_order": "none"}, "notes_on_the_results": {"notes": ["Relaxing moves O atoms by up to 1.0 Å, so the values are of a face that has rearranged, and may no longer end as it was cut.", "Another cut of this face gives 0.3 J/m²."]}, "run_times": {"this_property": ["The learned potential PET-OMat, first guess at the structure, which DFT may not use (22 atoms): 12 s on 4 vCPUs (Intel Xeon).", "The learned potential PET-OMat, screening and relaxations of candidate slabs, 3 runs (at most 128 atoms): from 2.3 min (1 face) to 12 min (14 faces) on 16 vCPUs, summing to 18 min.", "r²SCAN relaxation in a fixed cell, 10 runs (9 k-points, cell with vacuum): from 27 s (44 atoms, 7 steps) to 80 s (66 atoms, 15 steps) on 16 vCPUs (AMD EPYC), summing to 7.7 min.", "r²SCAN single point, 10 runs (9 k-points, cell with vacuum): from 13 s (44 atoms) to 26 s (66 atoms) on 16 vCPUs (AMD EPYC), summing to 3.1 min.", "r²SCAN single point, 8 runs: from 20 s (22 atoms, 36 k-points) to 34 s (44 atoms, 4 k-points, cell with vacuum) on 4 vCPUs (AMD EPYC), summing to 3.7 min.", "r²SCAN single point with band energies, 5 runs (66 atoms, 9 k-points, bands at 20 k-points, cell with vacuum): 40 to 47 s each on 16 vCPUs (AMD EPYC), summing to 3.6 min.", "r²SCAN single point with band energies, 2 runs (22 atoms, bands at 1 k-point): 12 s (3×3×3 k-mesh) and 20 s (36 k-points) on 4 vCPUs (AMD EPYC).", "HSE06 single point with band energies (22 atoms, 36 k-points, bands at 2 k-points): 41 s on 16 vCPUs (AMD EPYC).", "HSE06 single point, 5 runs (44 atoms, 4 k-points, cell with vacuum): 5.2 to 11 min each on 16 vCPUs (AMD EPYC), summing to 36 min.", "Together these used 19 vCPU-hours.", "These runs were for 5 cuts of its faces together."]}}